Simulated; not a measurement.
{"formula": "Rb2EuP4O12", "space_group": "I-4", "property": "Mössbauer parameters", "of": {"nucleus": "151Eu"}, "method": {"name": "r²SCAN", "program": "dft", "known_error": "In our tests its isomer shifts missed 26 measured ones by 1.3 mm/s on average, of a range of 14."}, "notes": ["The parameters are for atoms at rest. Velocities are for the γ ray of 21.54 keV. The coupling is eQVzz, for the ground level's tabulated quadrupole moment Q of +903 mb (Stone, IAEA, INDC(NDS)-0833, 2021).", "The isomer shift is against EuF₃, from the density at the nucleus by a straight line that is fitted to the measured shifts of 26 sites. It spreads the shifts of Eu(II) about half as widely again as they are measured. For Eu(III) it has held only in oxides and a fluoride. Beside Cl and Br, r²SCAN left that ion partly divalent, and its shift 4 mm/s too low. We haven't compared this nucleus's calculated couplings with measured ones.", "Spin–orbit coupling is left out, which can move the gradients at and beside Eu. In our tests it moved some heavy elements' by next to nothing, and Bi's in Bi₂Se₃ by over half.", "The gradients are those of the magnetic state, whose order, uneven filling of the orbitals or slight distortion can give a site a gradient or an asymmetry that the structure's symmetry forbids.", "The remaining notes are on the crystal's structure and ground state.", "r²SCAN can make the volume of a compound of divalent Eu 5% too small.", "r²SCAN puts europium's filled 4f states too high, so the real gap may be much wider than r²SCAN's.", "r²SCAN can choose the wrong magnetic order, or give one to a crystal that really has none."], "caution": "The crystal's structure or ground state is in some doubt; see the notes after the results.", "structure": {"cell": {"a": 7.593, "c": 10.288}, "sites": [["Rb", "4e", 0, 0, 0.1729], ["Eu", "2c", 0, 0.5, 0.25], ["P", "8g", 0.158, 0.2135, 0.5306], ["O", "8g", 0.0488, 0.8096, 0.5662], ["O", "8g", 0.1237, 0.6861, 0.0462], ["O", "8g", 0.1853, 0.7474, 0.3442]], "relaxed_in": "r²SCAN", "starting_structure": "a guess, made by putting other elements into another crystal's structure, and relaxing or resizing it with learned potentials"}, "values": {"sites": {"Eu": {"isomer_shift_mm_per_s": -15.1, "quadrupole_coupling_mm_per_s": -3.1, "Vzz_1e21_V_per_m2": -2.47, "asymmetry": 0, "Vzz_axis": "along c"}}}, "ground_state": {"method": "r²SCAN", "program": "dft", "energy_above_hull_meV_per_atom": 5, "magnetic_order": "ferromagnetic", "kind_of_order_is_decided_in_this_method": false}, "notes_on_the_results": {"notes": ["No hyperfine field is given, since in our tests at Eu and Gd its contact part was 3 to 8 times the whole measured field.", "The remaining notes are on the crystal's structure and ground state.", "The magnetic order is undecided, since the lowest states are too close to rank with confidence. The spins lie 7.4 Å or more apart and hardly couple, so they would be paramagnetic at all but the lowest temperatures."]}, "run_times": {"this_property": ["r²SCAN single point with electric field gradients (19 atoms, 128 k-points, spin-polarised): 39 s on 16 vCPUs (Intel Xeon)."]}}